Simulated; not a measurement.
{"formula": "SrGa2S4", "space_group": "Fddd", "property": "the gap in a hybrid made for molecules, with unscreened exchange at long range", "method": {"name": "a long-range corrected hybrid, starting from the crystal as relaxed in r²SCAN", "program": "dft", "settings": {"hybrid": "LC-wPBE"}, "run_in": "LC-ωPBE", "as_run": ["The DFT code calculated the crystal as relaxed in r²SCAN, with no atom moved, in LC-ωPBE, which has no exact exchange at short range and 100% at long range, on PBE."], "in_general": "CAM-B3LYP (Yanai et al., 2004) and LC-ωPBE (Vydrov and Scuseria, 2006) lack a crystal's screening. Spin–orbit coupling and zero-point motion are left out. Allowing for those, in our tests CAM-B3LYP's gaps were 1 to 3 eV too wide in semiconductors and main-group oxides, and LC-ωPBE's 4 to 5, reaching 5 and 7 with partly filled d shells. CAM-B3LYP was within about 1 eV in alkali halides and alkaline-earth fluorides. The DFT code gives the levels and the moments. Our own scripts find the band edges, taking levels between the k-mesh's points from a like hybrid of shorter range."}, "notes": ["The DFT code calculated the crystal as relaxed in r²SCAN, with no atom moved, in LC-ωPBE, which has no exact exchange at short range and 100% at long range, on PBE."], "structure": {"origin_choice": 2, "cell": {"a": 12.257, "b": 20.592, "c": 21.041}, "sites": [["Sr", "8a", 0.125, 0.125, 0.125], ["Sr", "8b", 0.125, 0.125, 0.625], ["Sr", "16g", 0.125, 0.125, 0.3733], ["Ga", "32h", 0.0858, 0.3037, 0.2498], ["Ga", "32h", 0.1235, 0.2627, 0.7505], ["S", "32h", 0.0011, 0, 0.9182], ["S", "32h", 0.0012, 0.2503, 0.6685], ["S", "32h", 0.0062, 0.3451, 0.499], ["S", "32h", 0.0149, 0.0773, 0.751]], "relaxed_in": "r²SCAN", "starting_structure": "a calculated one from the Materials Project"}, "values": {"band_gap_by_LC-ωPBE_in_eV": 8.94}, "notes_on_the_results": {"notes": ["Band gap (LC-ωPBE): 8.94 eV, indirect, from a point near k = (0, 0.78, 0) to a point near k = (0, 0.33, 0). At their nearest, the two edges' k-points lie 0.13 Å⁻¹ apart. The least direct gap is 8.96 eV, at a point near k = (0, 0.33, 0). r²SCAN's own gap is 3.27 eV, from a point near k = (0, 0.78, 0) to Γ, and its least direct gap is 3.29 eV. Here k is in the reciprocal axes of the conventional cell."]}, "run_times": {"this_calculation": ["LC-ωPBE single point (56 atoms, 4 k-points): 3.9 min on 32 vCPUs (Intel Xeon).", "The DFT code, double-range-separated hybrid single point with band energies (56 atoms, 4 k-points, bands at 5 k-points): 7.5 min on 32 vCPUs (AMD EPYC).", "Together these used 6.1 vCPU-hours."]}}